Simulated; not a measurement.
{"formula": "CeAu4Zn2", "space_group": "I4/mmm", "property": "a calculation that gave no result", "of": {"calculation": "a slab", "settings": {"faces": 3, "most_electrons": 2100, "hybrid_electrons": 1200, "states": true, "thickness": 12, "hybrid": false}, "face": "(1 0 1)"}, "method": {"name": "a slab, for the crystal as relaxed in r²SCAN", "program": "dft"}, "notes": ["The remaining notes are on the crystal's structure and ground state.", "r²SCAN leaves the 4f electron of trivalent Ce at the Fermi level, which can make an insulator a metal. A partly filled 4f shell has several states in r²SCAN, and a calculation can end in one that is up to 0.1 eV per atom above the lowest.", "r²SCAN can give a metal moments that are too large, or that the real one lacks, and can choose the wrong order."], "caution": "Some of these results are doubtful; see the notes after them.", "structure": {"cell": {"a": 7.007, "c": 5.343}, "sites": [["Ce", "2a", 0, 0, 0], ["Au", "8h", 0.3017, 0.3017, 0], ["Zn", "4d", 0, 0.5, 0.25]], "relaxed_in": "r²SCAN", "starting_structure": "a calculated one from the Materials Project"}, "ground_state": {"method": "r²SCAN", "program": "dft", "energy_above_hull_meV_per_atom": 0, "magnetic_order": "antiferromagnetic"}, "notes_on_the_results": {"notes": ["Those differ slightly, which adds to the error of any difference between the runs, and can by itself fail a check.", "The slab of (1 0 1) gave no values. A run needed more time or memory than it was given."]}, "run_times": {"this_calculation": ["The learned potential PET-OMat, first guess at the structure, which DFT may not use (14 atoms): 9 s on 4 vCPUs (AMD EPYC).", "The learned potential PET-OMat, screening and relaxations of candidate slabs, 3 runs (at most 96 atoms): from 43 s (1 face) to 6.3 min (12 faces) on 16 vCPUs, summing to 8.6 min.", "r²SCAN relaxation in a fixed cell, with its SCF unconverged, 3 runs (42 atoms, spin-polarised, cell with vacuum): from 42 min (28 k-points) to 77 min (30 k-points) on 16 vCPUs, summing to 3.0 h.", "r²SCAN relaxation in a fixed cell (42 atoms, 28 k-points, spin-polarised, cell with vacuum, 5 steps): 4.7 h on 32 vCPUs (Intel Xeon).", "r²SCAN single point, with its SCF unconverged (42 atoms, 66 k-points, spin-polarised, cell with vacuum): 2.4 h on 16 vCPUs (Intel Xeon).", "r²SCAN single point (42 atoms, 66 k-points, spin-polarised, cell with vacuum): 61 min on 32 vCPUs (AMD EPYC).", "r²SCAN single point (14 atoms, 924 k-points, spin-polarised): 6.6 min on 16 vCPUs (Intel Xeon).", "r²SCAN relaxation in a fixed cell, out of memory (42 atoms, 30 k-points, spin-polarised, cell with vacuum): 3 s on 32 vCPUs (Intel Xeon).", "r²SCAN relaxation in a fixed cell (56 atoms, 20 k-points, spin-polarised, cell with vacuum, 5 steps): 5.3 min on 16 vCPUs (AMD EPYC).", "r²SCAN single point, 2 runs (spin-polarised): 5.9 min (14 atoms, 840 k-points) and 11 min (56 atoms, 35 k-points, cell with vacuum) on 16 vCPUs (Intel Xeon).", "Together these used 281 vCPU-hours."]}}